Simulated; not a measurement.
{"formula": "C13H8BrI2NO", "space_group": "P-1", "property": "effective masses", "method": {"name": "r²SCAN+rVV10 without spin–orbit coupling or phonons, as the bare bands' conductivity masses, averaged over each edge's carriers at 300 K", "program": "The DFT code and BoltzTraP2 26.3.1", "known_error": "We have no test on crystals of molecules or on bands as narrow as its electrons', whose masses depend strongly on the functional, and whose real carriers often hop as small polarons."}, "notes": ["A carrier's mass is the harmonic mean over directions.", "The distance to the next band is the least at one k-point, among the states within 0.1 eV of the edge.", "A density-of-states mass gives the effective density of states at 300 K, and can lie under the conductivity mass where a band isn't parabolic.", "Spin–orbit coupling on its heavy atoms can change the masses markedly.", "Values are capped at 50 mₑ. A heavier mass is only rough, and the interpolation's noise can make it far too light.", "Coordinates of k are in the reciprocal axes of the conventional cell.", "The remaining notes are on the crystal's structure and ground state.", "In a crystal of molecules, the gap in r²SCAN+rVV10 was typically 35 to 45% narrower than by G₀W₀ in our tests."], "caution": "Some of these results are doubtful; see the notes after them.", "structure": {"cell": {"a": 7.764, "b": 8.848, "c": 11.212, "alpha": 90.6, "beta": 101.97, "gamma": 113.77}, "sites": [["C", "2i", 0.0055, 0.0928, 0.167], ["C", "2i", 0.0392, 0.3213, 0.3515], ["C", "2i", 0.0665, 0.8481, 0.6427], ["C", "2i", 0.0817, 0.9619, 0.7364], ["C", "2i", 0.107, 0.2621, 0.1629], ["C", "2i", 0.1251, 0.3779, 0.2544], ["C", "2i", 0.2655, 0.041, 0.531], ["C", "2i", 0.3191, 0.9495, 0.3372], ["C", "2i", 0.3506, 0.0786, 0.4265], ["C", "2i", 0.4089, 0.9918, 0.2387], ["C", "2i", 0.4524, 0.7193, 0.6865], ["C", "2i", 0.466, 0.2437, 0.4136], ["C", "2i", 0.4786, 0.8444, 0.7742], ["H", "2i", -0.0062, 0.003, 0.0961], ["H", "2i", 0.0515, 0.4093, 0.4242], ["H", "2i", 0.1608, 0.0944, 0.7354], ["H", "2i", 0.1604, 0.7943, 0.4254], ["H", "2i", 0.2025, 0.5097, 0.2502], ["H", "2i", 0.3047, 0.1457, 0.5992], ["H", "2i", 0.4115, 0.8151, 0.8514], ["H", "2i", 0.4877, 0.3402, 0.4829], ["O", "2i", 0.2088, 0.7924, 0.3471], ["N", "2i", 0.1503, 0.8909, 0.5421], ["I", "2i", 0.287, 0.4719, 0.7095], ["I", "2i", 0.3705, 0.7991, 0.1123], ["Br", "2i", 0.2218, 0.335, 0.0279]], "relaxed_in": "r²SCAN+rVV10", "starting_structure": "a measured one from the Crystallography Open Database"}, "values": {"electron_mass_mₑ": 8.8, "electron_masses_by_direction_mₑ": {"at 2° from a": 3.5, "at 14° from [01−1]": 30, "at 8° from [111]": 45}, "electron_density_of_states_mass_mₑ": 7.9, "effective_density_of_conduction_states_at_300_K_per_cm3": 5.5e+20, "conduction_bottom_at": "Γ", "distance_to_the_next_conduction_band_eV": 0.24, "hole_mass_mₑ": 2.9, "hole_masses_by_direction_mₑ": {"at 9° from the normal to the ac plane": 1.2, "at 7° from a": 5.2, "at 3° from the normal to the ab plane": "over 50"}, "hole_density_of_states_mass_mₑ": 4.7, "effective_density_of_valence_states_at_300_K_per_cm3": 2.6e+20, "valence_top_at": "zone-boundary point k = (0, 0.5, −0.5)", "distance_to_the_next_valence_band_eV": 0.05}, "ground_state": {"method": "r²SCAN+rVV10", "program": "dft", "energy_above_hull_meV_per_atom": 302, "magnetic_order": "none"}, "notes_on_the_results": {"notes": ["Holes, whose edge lies at the zone-boundary point k = (0, 0.5, −0.5): 1.19 mₑ at 9° from the normal to the ac plane, 5.25 at 7° from a and 66 at 3° from the normal to the ab plane, with a harmonic mean of 2.88. Their density-of-states mass, with all bands and valleys, is 4.74 mₑ. At the edge's own wavevector, the next band lies 0.23 eV lower. Among the states within 0.1 eV of the edge, that vertical distance falls to about 0.05 eV.", "A check of the slopes at some points suggests that the interpolation makes the electrons about 11% too heavy.", "The remaining notes are on the crystal's structure and ground state.", "Its volume ends 6% smaller than in the measured structure from which it began. The calculation leaves out thermal and zero-point expansion."]}, "run_times": {"this_property": ["r²SCAN+rVV10 single point with band energies, 6 runs (52 atoms, 18 k-points): from 18 s (bands at 1 k-point) to 99 s (bands at 320 k-points) on 16 vCPUs (Intel Xeon), summing to 6.0 min.", "BoltzTraP2, band interpolation and Boltzmann transport (52 atoms, 5 bands, 570 irreducible k-points): 5 s on 4 vCPUs (Intel Xeon).", "Together these used 97 vCPU-minutes."]}}